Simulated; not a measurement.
{"material": "HfO2 with N on 3.12% of the anion sites and compensating vacancies on 1.56% of the O sites, as a (001) film at +2% biaxial strain", "wanted": "its permittivity, stiffness and piezoelectric constants", "series": ["Fluorite oxides with 2 N on anion sites and 1 anion vacancy, in a cell of 32 formula units, as a (001) film at +2% strain: the host changes", "HfO2 with 2 N on anion sites and 1 anion vacancy, in a cell of 32 formula units, as a (001) film: the strain changes"], "method": "Plane-wave PAW DFT in our DFT code, at 0 K, in a neutral periodic cell of 32 formula units, Hf32O61N2, with a smooth cutoff centred at 570 eV (510 in HSE06). Structures were searched with the learned potential PET-MAD, and relaxed on the forces of r²SCAN+rVV10. Vacancies and guest anions are on the lowest sites that a search of each stress-free phase found. The search for the tetragonal phase leans against forms in which Hf and Zr lose their eighth bond, so such a form can lie lower. The film is a bulk cell with no surfaces, whose plane is held at this strain from the same composition's stress-free polar phase (positive is tensile). It can stretch and shear out of that plane. The other phases are clamped to that plane, each in the lowest of the orientations that fit it best. One that wasn't found may last in an orientation that fits less well. Values in r²SCAN, PBEsol and LDA are each relaxed again in that functional, on its own lattice. Gaps are between the last filled and the first empty level on four k-points that include Γ, after a search for lower electronic states, and HSE06's are on the r²SCAN+rVV10 structures. Optical permittivities and Born charges are by perturbation theory, on k-points that our DFT code refines. The ions' harmonic response, the stiffness and the Berry phases are by finite differences on the k-point (¼, ¼, ¼).", "definitions": "Permittivities are relative and at fixed strain, stiffnesses are at fixed field, and piezoelectric constants are the proper ones. All are those of one domain, with no part from moving walls, hopping defects or a change of phase. Axes 1, 2 and 3 are x, y and z, which lie along or near each cell's a, b and c. In the polar phase a is the long axis, and c points along the polarisation as counted from the fluorite structure. The tetragonal phase has a cell like the fluorite's, and its fourfold axis is that of its largest shift, which is usually a. d33f is along the normal of the film, with the plane across it clamped. A mean is a third of the trace. Stiffnesses are the slopes of the stress in the strained state, and C13 is that of σ3. The effective polar frequency is that at which one vibration with all the Born charges' strength would give the ions' part of the permittivity. The shifts are means along axis 3, for a field or a strain along it, and linearity is tested only there. Coordinations are Hoppe's effective ones.", "known_errors": ["Mean errors of r²SCAN+rVV10 against measurements at room temperature, with marks that were set beforehand: monoclinic and polar fluorites' static permittivity, 17% on 4 values (mark 25%); bulk yttria-stabilised zirconia's static permittivity, 21% on 4 values (mark 20%) and 44% on 1 change with doping, which misses; doped tetragonal and cubic films' static permittivity, 41% on 6 values (mark 25%), which misses; yttria-stabilised zirconia's optical permittivity, 9% on 1 value (mark 10%).", "For HfO2 and its alloys alone, the sizes were off by these amounts: static permittivity −31 to +145% (8 values).", "For ZrO2 and its alloys alone, the sizes were off by these amounts: static permittivity −11 to +27% (6 values); optical permittivity +9% (1 value).", "Laboratories differ by up to about half on these permittivities. Stiffnesses, piezoelectric constants, strained films and uncompensated vacancies weren't checked against measurements.", "Against denser k-meshes, in one or two doped cells, the semilocal permittivities, stiffnesses and e33 moved by 0.2% at most, and the shears' e by under 2%, but the one k-point splits tetragonal HfO2's two equal principal values by up to 6%.", "In 16 polar cells VASP, along our DFT code's patterns of shifts, differed on average by 2.9% in the ions' part of ε33, 3.7% in e33 and 0.6% in C33.", "In 3 doped hafnias, the standard deviation between two or three quasi-random arrangements was 0 to 2% in the monoclinic phase's mean static permittivity, 1 to 5% in the polar one's, 18 to 39% in the tetragonal one's and 7 to 43% in e33.", "In 5 doped zirconias, the standard deviation between two or three quasi-random arrangements was 0 to 1% in the monoclinic phase's mean static permittivity, 1 to 10% in the polar one's, 2 to 7% in the tetragonal one's and 3 to 32% in e33."], "doubts": ["Some of these results are doubtful; see the notes after them."], "phases": {"polar orthorhombic (Pca2₁)": {"mean_static_permittivity": {"r²SCAN+rVV10": 22.9, "r²SCAN": 23.9, "PBEsol": 24.5, "LDA": 22.9}, "static_permittivity_normal_to_the_film": {"r²SCAN+rVV10": 23.3, "r²SCAN": 24.5, "PBEsol": 24.4, "LDA": 22.7}, "static_permittivity_11_22_33": {"r²SCAN+rVV10": [20.3, 25.2, 23.3], "r²SCAN": [20.7, 26.6, 24.5], "PBEsol": [21.7, 27.3, 24.4], "LDA": [20.6, 25.4, 22.7]}, "mean_optical_permittivity": {"r²SCAN+rVV10": 4.79, "r²SCAN": 4.76, "PBEsol": 5.21, "LDA": 5.23}, "e33_C_per_m2": {"r²SCAN+rVV10": -1.7, "r²SCAN": -1.7, "PBEsol": -1.66, "LDA": -1.7}, "e31_C_per_m2": {"r²SCAN+rVV10": -2.53, "r²SCAN": -3.05, "PBEsol": -2.49, "LDA": -1.96}, "e32_C_per_m2": {"r²SCAN+rVV10": -1.55, "r²SCAN": -1.68, "PBEsol": -1.53, "LDA": -1.39}, "e15_C_per_m2": {"r²SCAN+rVV10": -0.47, "r²SCAN": -0.58, "PBEsol": -0.48, "LDA": -0.36}, "e24_C_per_m2": {"r²SCAN+rVV10": 0.45, "r²SCAN": 0.4, "PBEsol": 0.48, "LDA": 0.53}, "d33f_pm_per_V": {"r²SCAN+rVV10": -4.46, "r²SCAN": -4.48, "PBEsol": -4.58, "LDA": -4.52}, "C11_C22_C33_GPa": {"r²SCAN+rVV10": [298, 385, 381], "r²SCAN": [252, 379, 379], "PBEsol": [286, 367, 363], "LDA": [341, 389, 377]}, "C23_C13_C12_GPa": {"r²SCAN+rVV10": [117, 84, 94], "r²SCAN": [113, 69, 76], "PBEsol": [114, 85, 92], "LDA": [124, 106, 116]}, "C44_C55_C66_GPa": {"r²SCAN+rVV10": [88, 77, 110], "r²SCAN": [86, 68, 103], "PBEsol": [82, 72, 104], "LDA": [87, 84, 115]}, "gap_eV": {"r²SCAN+rVV10": 3.6, "r²SCAN": 3.69, "PBEsol": 3.24, "LDA": 3.19, "HSE06": 4.59}, "lattice_constants_A": {"r²SCAN+rVV10": [5.332, 5.12, 5.005], "r²SCAN": [5.347, 5.133, 5.022], "PBEsol": [5.329, 5.12, 5.0], "LDA": [5.282, 5.079, 4.953]}, "what_explains_them_in_r²SCAN+rVV10": {"angles_deg": [90.2, 89.8, 90.0], "volume_per_cation_site_A3": 34.16, "density_g_per_cm3": 10.201, "by_element": {"Hf": {"coordination": 6.6, "bond_A": 2.145, "bader_charge_e": 2.72, "mean_born_charge_e": 5.15, "shift_against_O_pm_per_MV_per_cm": 0.78, "shift_against_O_pm_per_percent_of_strain": -1.2}, "O": {"coordination": 3.4, "bond_A": 2.145, "bader_charge_e": -1.37, "mean_born_charge_e": -2.6}, "N": {"coordination": 3.8, "bond_A": 2.133, "bader_charge_e": -1.74, "mean_born_charge_e": -3.03, "shift_against_O_pm_per_MV_per_cm": 0.31, "shift_against_O_pm_per_percent_of_strain": -0.86}}, "mean_stress_in_the_plane_GPa": 8.8, "anions'_mean_polar_shift_A": 0.256, "vacancies'_and_guest_anions'_sites": [{"what": "N", "bonded_sites": ["Hf", "Hf", "Hf", "Hf"], "nearest_vacancy_A": 4.3}, {"what": "anion vacancy", "bonded_sites": ["Hf", "Hf", "Hf"]}, {"what": "N", "bonded_sites": ["Hf", "Hf", "Hf", "Hf"], "nearest_vacancy_A": 2.6}], "effective_polar_frequency_per_cm": 290, "ions'_part_of_the_permittivity_33": {"linear": 18.6, "between fields of ±1 MV/cm": 18.6}, "with_the_ions_clamped": {"e33_C_per_m2": 0.55, "C33_GPa": 436}, "ions'_part_of_e33_C_per_m2": {"linear": -2.25, "between strains of ±0.5%": -2.25}}}, "tetragonal (P4₂/nmc)": {"orientation": "It has its fourfold axis in the film's plane.", "mean_static_permittivity": {"r²SCAN+rVV10": 31.1, "LDA": 30.6}, "static_permittivity_normal_to_the_film": {"r²SCAN+rVV10": 34.7, "LDA": 33.2}, "static_permittivity's_principal_values": {"r²SCAN+rVV10": [19.6, 32.0, 41.5], "LDA": [20.6, 30.7, 40.5]}, "mean_optical_permittivity": {"r²SCAN+rVV10": 4.76, "LDA": 5.2}, "gap_eV": {"r²SCAN+rVV10": 4.25, "LDA": 3.76, "HSE06": 5.25}, "lattice_constants_A": {"r²SCAN+rVV10": [5.332, 5.12, 5.021], "LDA": [5.282, 5.079, 4.973]}, "share_of_Hf_and_Zr_with_eight_bonds_of_those_that_vacancies_allow": {"r²SCAN+rVV10": 0.04, "LDA": 0.07}, "no_value": {"r²SCAN": "It distorted past our own limits for counting it as that phase. It ended 0.34 Å rms from the pure tetragonal phase, with 0 atoms over 0.7 Å from its sites, and 40% of the way to the polar phase.", "PBEsol": "It distorted past our own limits for counting it as that phase. It ended 0.34 Å rms from the pure tetragonal phase, with 0 atoms over 0.7 Å from its sites, and 42% of the way to the polar phase."}, "what_explains_them_in_r²SCAN+rVV10": {"angles_deg": [87.9, 88.3, 90.0], "volume_per_cation_site_A3": 34.23, "density_g_per_cm3": 10.18, "by_element": {"Hf": {"coordination": 6.2, "bond_A": 2.126, "bader_charge_e": 2.72, "mean_born_charge_e": 5.16, "shift_against_O_pm_per_MV_per_cm": 1.35}, "O": {"coordination": 3.2, "bond_A": 2.128, "bader_charge_e": -1.37, "mean_born_charge_e": -2.6}, "N": {"coordination": 3.6, "bond_A": 2.14, "bader_charge_e": -1.79, "mean_born_charge_e": -3.15, "shift_against_O_pm_per_MV_per_cm": 0.92}}, "mean_stress_in_the_plane_GPa": 6.6, "anions'_mean_tetragonal_shift_along_a_b_c_A": [0.34, 0.0, 0.01], "vacancies'_and_guest_anions'_sites": [{"what": "N", "bonded_sites": ["Hf", "Hf", "Hf", "Hf"], "nearest_vacancy_A": 5.0}, {"what": "anion vacancy", "bonded_sites": ["Hf", "Hf", "Hf", "Hf"]}, {"what": "N", "bonded_sites": ["Hf", "Hf", "Hf", "Hf"], "nearest_vacancy_A": 2.7}], "effective_polar_frequency_per_cm": 241, "ions'_part_of_the_permittivity_33": {"linear": 29.9, "between fields of ±1 MV/cm": 30.3}}}, "monoclinic (P2₁/c)": {"orientation": "It has its long axis (when stress-free) in the film's plane and its twofold axis in the film's plane.", "mean_static_permittivity": {"r²SCAN+rVV10": 17.3, "r²SCAN": 17.7, "PBEsol": 18.2, "LDA": 17.4}, "static_permittivity_normal_to_the_film": {"r²SCAN+rVV10": 19.1, "r²SCAN": 19.6, "PBEsol": 20.3, "LDA": 19.4}, "static_permittivity's_principal_values": {"r²SCAN+rVV10": [14.8, 17.7, 19.2], "r²SCAN": [15.2, 18.2, 19.6], "PBEsol": [15.6, 18.6, 20.3], "LDA": [14.9, 17.8, 19.4]}, "mean_optical_permittivity": {"r²SCAN+rVV10": 4.63, "r²SCAN": 4.61, "PBEsol": 5.02, "LDA": 5.05}, "gap_eV": {"r²SCAN+rVV10": 3.96, "r²SCAN": 4.01, "PBEsol": 3.54, "LDA": 3.5, "HSE06": 4.98}, "lattice_constants_A": {"r²SCAN+rVV10": [5.332, 5.12, 5.122], "r²SCAN": [5.347, 5.133, 5.134], "PBEsol": [5.329, 5.12, 5.121], "LDA": [5.282, 5.079, 5.079]}, "what_explains_them_in_r²SCAN+rVV10": {"angles_deg": [90.2, 99.7, 90.0], "volume_per_cation_site_A3": 34.45, "density_g_per_cm3": 10.114, "by_element": {"Hf": {"coordination": 6.6, "bond_A": 2.124, "bader_charge_e": 2.71, "mean_born_charge_e": 5.1, "shift_against_O_pm_per_MV_per_cm": 0.55}, "N": {"coordination": 3.8, "bond_A": 2.126, "bader_charge_e": -1.76, "mean_born_charge_e": -3.09, "shift_against_O_pm_per_MV_per_cm": 0.09}, "O": {"coordination": 3.4, "bond_A": 2.126, "bader_charge_e": -1.36, "mean_born_charge_e": -2.58}}, "mean_stress_in_the_plane_GPa": -0.2, "vacancies'_and_guest_anions'_sites": [{"what": "N", "bonded_sites": ["Hf", "Hf", "Hf", "Hf"], "nearest_vacancy_A": 4.0}, {"what": "N", "bonded_sites": ["Hf", "Hf", "Hf", "Hf"], "nearest_vacancy_A": 2.5}, {"what": "anion vacancy", "bonded_sites": ["Hf", "Hf", "Hf"]}], "effective_polar_frequency_per_cm": 348, "ions'_part_of_the_permittivity_33": {"linear": 14.4, "between fields of ±1 MV/cm": 14.4}}}}, "changes": {"from": "HfO2 with N on 3.12% of the anion sites and compensating vacancies on 1.56% of the O sites, as a (001) film at 0% biaxial strain", "the polar phase's static permittivity normal to the film": {"r²SCAN+rVV10": 1.7, "r²SCAN": 2.3, "PBEsol": 1.9, "LDA": 1.4, "methods_agree_on_the_sign": "yes"}, "the polar phase's e33, in C/m²": {"r²SCAN+rVV10": -0.61, "r²SCAN": -0.72, "PBEsol": -0.61, "LDA": -0.53, "methods_agree_on_the_sign": "yes"}, "the polar phase's d33 with its plane clamped, in pm/V": {"r²SCAN+rVV10": -1.84, "r²SCAN": -2.13, "PBEsol": -1.95, "LDA": -1.69, "methods_agree_on_the_sign": "yes"}, "the tetragonal phase's static permittivity normal to the film, with its fourfold axis in the film's plane": {"r²SCAN+rVV10": 5.4, "LDA": 4.0, "methods_agree_on_the_sign": "yes", "note": "In at least one method the other case's tetragonal cell is far from its pure phase."}}, "r²SCAN+rVV10_structure_of_the_polar_phase": {"cell_A": [[10.664, 0.0, 0.0], [0.0, 10.241, 0.0], [0.042, -0.028, 10.01]], "fractional_positions": {"Hf": "0.9853 0.9916 0.0013; 0.9834 0.9922 0.4989; 0.0168 0.7594 0.7506; 0.0166 0.7581 0.2506; 0.9835 0.4924 0.0006; 0.9810 0.4916 0.4992; 0.0114 0.2540 0.7484; 0.0171 0.2556 0.2468; 0.7655 0.9928 0.7510; 0.7657 0.9907 0.2495; 0.7322 0.7567 0.0000; 0.7330 0.7593 0.4987; 0.7652 0.4938 0.7523; 0.7668 0.4923 0.2522; 0.7356 0.2560 0.9991; 0.7319 0.2581 0.5039; 0.4839 0.9947 0.0003; 0.4869 0.9938 0.4996; 0.5295 0.7809 0.7355; 0.5145 0.7563 0.2487; 0.4876 0.4786 0.0171; 0.4822 0.4910 0.5010; 0.5123 0.2666 0.7537; 0.5183 0.2540 0.2562; 0.2674 0.9924 0.7499; 0.2667 0.9917 0.2487; 0.2371 0.7570 0.0014; 0.2359 0.7580 0.5020; 0.2496 0.4831 0.7437; 0.2637 0.4914 0.2510; 0.2394 0.2627 0.9926; 0.2337 0.2533 0.4977", "O": "0.8643 0.8547 0.8754; 0.8914 0.8585 0.6258; 0.8624 0.8587 0.3755; 0.8880 0.8569 0.1261; 0.9312 0.5938 0.8237; 0.8175 0.5934 0.5741; 0.9315 0.5930 0.3230; 0.8167 0.5906 0.0719; 0.8627 0.3581 0.8758; 0.8833 0.3588 0.6267; 0.8615 0.3580 0.3766; 0.8883 0.3583 0.1260; 0.9349 0.0899 0.8240; 0.8196 0.0952 0.5732; 0.9335 0.0906 0.3194; 0.8179 0.0905 0.0711; 0.6196 0.8993 0.8794; 0.6117 0.8913 0.3706; 0.6379 0.8895 0.1254; 0.6685 0.6558 0.8234; 0.5679 0.6554 0.5738; 0.6805 0.6571 0.3206; 0.5656 0.6570 0.0699; 0.6175 0.3961 0.8814; 0.6329 0.3955 0.6303; 0.6130 0.3919 0.3788; 0.6377 0.3884 0.1307; 0.6823 0.1624 0.8205; 0.5632 0.1653 0.5682; 0.6835 0.1565 0.3243; 0.5687 0.1582 0.0740; 0.3694 0.8539 0.8729; 0.3846 0.8606 0.6224; 0.3625 0.8562 0.3738; 0.3877 0.8603 0.1243; 0.3242 0.5964 0.5869; 0.4312 0.5906 0.3249; 0.3239 0.5944 0.0752; 0.3806 0.3543 0.6213; 0.3609 0.3589 0.3761; 0.3877 0.3517 0.1324; 0.4321 0.0949 0.8226; 0.3160 0.0896 0.5702; 0.4321 0.0903 0.3195; 0.3166 0.0926 0.0684; 0.1164 0.8917 0.8765; 0.1385 0.8900 0.6269; 0.1133 0.8905 0.3769; 0.1376 0.8909 0.1267; 0.1909 0.6552 0.8262; 0.0713 0.6529 0.5770; 0.1821 0.6561 0.3260; 0.0699 0.6569 0.0738; 0.1067 0.3896 0.8716; 0.1302 0.3869 0.6201; 0.1113 0.3918 0.3719; 0.1401 0.3928 0.1208; 0.1849 0.1618 0.8165; 0.0667 0.1558 0.5707; 0.1827 0.1571 0.3199; 0.0688 0.1586 0.0690", "N": "0.6367 0.8976 0.6232; 0.3693 0.3874 0.8740"}}, "notes_on_the_results": {"doubts": ["In every method the tetragonal cell has distorted with the cell's own period, and only 4 to 7% of the Hf and Zr that could have eight bonds keep them. That can halve its permittivity."]}, "run_times": ["one phase's search with PET-MAD, and its r²SCAN+rVV10 relaxations in our DFT code, 6 runs (95 atoms): 1,053 to 4,534 s each on 8 vCPUs (AMD EPYC).", "one phase's r²SCAN+rVV10 relaxations in our DFT code as a clamped film, with starts and steps from PET-MAD, 3 runs (95 atoms): 210 to 487 s each on 8 vCPUs (AMD EPYC, Intel Xeon).", "r²SCAN+rVV10 relaxations and responses to fields and strains, for 3 phases, in our DFT code (95 atoms): 3,153 s on 16 vCPUs (AMD EPYC).", "the phases relaxed again in r²SCAN, in our DFT code, with steps from PET-MAD (95 atoms): 241 s on 8 vCPUs (AMD EPYC).", "r²SCAN relaxations and responses to fields and strains, for 2 phases, in our DFT code (95 atoms): 1,519 s on 16 vCPUs (AMD EPYC).", "the phases relaxed again in PBEsol, in our DFT code, with steps from PET-MAD (95 atoms): 661 s on 8 vCPUs (Intel Xeon).", "PBEsol relaxations and responses to fields and strains, for 2 phases, in our DFT code (95 atoms): 1,210 s on 16 vCPUs (AMD EPYC).", "the phases relaxed again in LDA, in our DFT code, with steps from PET-MAD (95 atoms): 622 s on 8 vCPUs (Intel Xeon).", "LDA relaxations and responses to fields and strains, for 3 phases, in our DFT code (95 atoms): 3,752 s on 16 vCPUs (Intel Xeon).", "HSE06 single points in our DFT code, with a search for lower electronic states (95 atoms): 31 s on one H100."]}